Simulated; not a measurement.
{"formula": "Ba3Ir(CN)3", "space_group": "P6_3/m", "property": "Seebeck coefficient against doping and temperature", "of": {"carriers": "holes"}, "method": {"name": "Boltzmann equation at a constant relaxation time, on r²SCAN's bands with spin–orbit coupling", "program": "The DFT code and BoltzTraP2 26.3.1", "known_error": "In our tests on 18 doped crystals with gaps under 1 eV in r²SCAN, it missed 76 measured coefficients by 24 μV/K in the median, and nine in ten by under 100. Our checks add no k-points between the lines that a note describes, so a value can occasionally be off by several times what they show, above all where many bands cross near an edge, as in a supercell."}, "notes": ["Each mass is that of one parabolic band with as many holes and the same conductivity or Seebeck coefficient. Those are of the holes alone, and count the undoped crystal's own among them.", "The values without an axis are for grains of all orientations side by side.", "While one sign of carrier conducts, the coefficient depends on how the relaxation time changes with energy, and not on its length. The second set of values has scattering in proportion to the density of states, which in doped crystals missed measurements by more, nearly always falling short, and sometimes had the wrong sign.", "The highest power factor is sought among the dopings of 10¹⁷ to 10²¹ per cm³ that give the coefficient the carriers' own sign, and leave the Fermi level within 0.5 eV of the gap.", "Doping only moves the Fermi level in the static crystal's bands, which is crude at 10²¹ per cm³. Phonon drag and polarons are left out, and whether the crystal can be so doped or so heated isn't calculated."], "caution": "Some of these results are doubtful; see the notes after them.", "structure": {"cell": {"a": 9.267, "c": 5.793}, "sites": [["Ba", "6h", 0.3757, 0.0715, 0.25], ["Ir", "2c", "1/3", "2/3", 0.25], ["C", "6h", 0.1477, 0.6994, 0.25], ["N", "6h", 0.0303, 0.7262, 0.25]], "relaxed_in": "r²SCAN", "starting_structure": "a calculated one from the Materials Project"}, "values": {"net_doping_per_cm3": [1e+18, 1e+19, 1e+20, 1e+21], "seebeck_coefficient_microvolt_per_K": {"300 K": [684, 485, 287, 91], "600 K": [573, 531, 334, 132], "900 K": [-149, 305, 353, 153]}, "seebeck_coefficient_with_scattering_by_density_of_states_microvolt_per_K": {"300 K": [670, 472, 279, 96], "600 K": [null, 519, 341, 145], "900 K": [-398, -216, 339, 168]}, "seebeck_coefficient_by_axis_microvolt_per_K": {"a": {"300 K": [664, 466, 268, 70], "600 K": [326, 503, 309, 103], "900 K": [-369, -6, 319, 126]}, "c": {"300 K": [694, 496, 297, 99], "600 K": [704, 543, 345, 142], "900 K": [292, 497, 365, 161]}}, "conductivity_over_relaxation_time_1e18_per_ohm_m_s": {"300 K": [0.016, 0.16, 1.6, 15], "600 K": [0.017, 0.15, 1.4, 14], "900 K": [0.17, 0.19, 1.3, 13]}, "conductivity_over_relaxation_time_by_axis_1e18_per_ohm_m_s": {"a": {"300 K": [0.0081, 0.081, 0.79, 6.4], "600 K": [0.0088, 0.063, 0.62, 5.2], "900 K": [0.17, 0.11, 0.51, 4.3]}, "c": {"300 K": [0.031, 0.31, 3.1, 32], "600 K": [0.033, 0.31, 3.1, 31], "900 K": [0.17, 0.35, 3.0, 29]}}, "undoped_seebeck_coefficient_microvolt_per_K": {"600 K": -280, "900 K": -206}, "undoped_seebeck_coefficient_with_scattering_by_density_of_states_microvolt_per_K": {"600 K": -583, "900 K": -398}, "undoped_seebeck_coefficient_by_axis_microvolt_per_K": {"a": {"600 K": -516, "900 K": -388}, "c": {"600 K": 297, "900 K": 226}}, "undoped_conductivity_over_relaxation_time_1e18_per_ohm_m_s": {"600 K": 0.012, "900 K": 0.18}, "undoped_conductivity_over_relaxation_time_by_axis_1e18_per_ohm_m_s": {"a": {"600 K": 0.012, "900 K": 0.19}, "c": {"600 K": 0.01, "900 K": 0.16}}, "undoped_carriers_of_each_sign_per_cm3": {"600 K": 2e+17, "900 K": 3.3e+18}, "fermi_level_below_the_valence_band_top_eV": {"300 K": [-0.14, -0.08, -0.02, 0.07], "600 K": [-0.33, -0.21, -0.09, 0.06], "900 K": [-0.43, -0.35, -0.18, 0.04]}, "conductivity_mass_in_electron_masses": {"300 K": [1.8, 1.8, 1.8, 1.9], "600 K": [1.9, 1.9, 1.9, 2.1], "900 K": [2.1, 2.1, 2.1, 2.2]}, "seebeck_mass_in_electron_masses": {"300 K": [4.4, 4.4, 4.3, 3.2], "600 K": [3.2, 3.2, 3.1, 2.6], "900 K": [2.5, 2.5, 2.5, 2.1]}, "highest_power_factor_over_relaxation_time_1e10_W_per_m_K2_s": {"300 K": 18, "600 K": 27, "900 K": 31}, "doping_at_that_power_factor_per_cm3": {"300 K": 4e+20, "600 K": 6e+20, "900 K": 7e+20}, "seebeck_coefficient_at_that_power_factor_microvolt_per_K": {"300 K": 175, "600 K": 183, "900 K": 188}, "gap_of_these_bands_eV": 0.69}, "ground_state": {"method": "r²SCAN", "program": "dft", "energy_above_hull_meV_per_atom": 0, "magnetic_order": "none"}, "notes_on_the_results": {"notes": ["The undoped crystal's own electrons and holes change the coefficient by 10 μV/K or more up to 10¹⁸ per cm³ at 600 K and up to 10¹⁹ at 900 K, and the second set's often at heavier doping and lower temperature too. Those values, of which some even have their sign reversed, hang on the gap, and on giving electrons and holes the same relaxation time. r²SCAN usually makes a gap too narrow. HSE06 gives these bands a gap of 1.15 eV.", "The bands have a gap of 0.69 eV, against a gap of 0.69 eV without spin–orbit coupling.", "Within 0.3 eV of their top, the valence bands have maxima at H (2 valleys, shared by 2 bands). Valleys with a barrier of under 15 meV between them count as one. Where two bands cross, the interpolation can make the crossing look like a valley.", "The sums count the calculated bands' states within 1.2 eV of the band edges, with BoltzTraP2's limit on the Fermi function's argument (fd._FD_XMAX) set to 60. For the second set, our script finds the mean squared velocity at each energy in bins of 0.005 meV, on up to eight randomly shifted k-meshes.", "BoltzTraP2 interpolated the bands from 284 k-points that symmetry leaves distinct, and misses further points near the edges by about 2 meV. The crystal's lattice planes lie up to 8.0 Å apart, so each k-point near a band edge was put on a line of 16 across the zone, at right angles to those planes. As a check, the sums were repeated with lines of half as many, with other random shifts. That changes the given tables of Seebeck coefficients and conductivities by 2% or less, with a coefficient's size taken as at least 86 μV/K and at most 500. Any that it changes by over 5%, or doesn't give, is null, as is an axis's coefficient wherever its conductivity is. So is any mass or power factor that rests on one, or itself changes by over 10%, or whose best doping isn't settled.", "The undoped values hang on the gap, and the coefficient above all on the assumption that electrons and holes have the same relaxation time. At 300 K so few carriers cross the gap that they aren't given.", "The remaining notes are on the crystal's structure and ground state.", "At its size, the gap in r²SCAN is typically 20 to 40% too narrow, by our tests, and can be under half the real one."]}, "run_times": {"this_property": ["r²SCAN+SOC single point with band energies, 3 runs (20 atoms, 80 k-points): from 24 s (bands at 16 k-points) to 9.2 min (bands at 235 k-points) on 16 vCPUs, summing to 11 min.", "BoltzTraP2, band interpolation and Boltzmann transport, 2 runs (20 atoms, 7 bands): 4 s (284 irreducible k-points) and 4 s (92 irreducible k-points) on 4 vCPUs (AMD EPYC).", "BoltzTraP2, band interpolation and search for valleys (20 atoms, 7 bands, 55 irreducible k-points): 2 s on 4 vCPUs (AMD EPYC).", "Together these used 2.8 vCPU-hours."]}}